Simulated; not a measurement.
{"formula": "MnPt6Zn5", "space_group": "Cmmm", "property": "Bader charges", "method": {"name": "r²SCAN, with Bader's analysis of the density", "program": "our DFT code", "known_error": "In our tests on over 100 crystals, our DFT code's and VASP's mean charges of an element differed by 0.01 e in the median, and by about 0.3 e at most, in perchlorates, where our DFT code's match a calculation with all the electrons."}, "notes": ["A Bader charge is not an oxidation state: in a salt it's usually smaller, and in an alloy it also counts how the atoms share the space.", "Our own script averages the atoms' charges, and gives any maximum of the density on a bond between two like atoms of a non-metal or metalloid to those atoms.", "Electrons between the atoms, as in an electride, count as an atom's unless the density has a maximum there.", "The values leave out spin–orbit coupling.", "The remaining notes are on the crystal's structure and ground state.", "r²SCAN can give a metal moments that are too large, or that the real one lacks, and can choose the wrong order."], "structure": {"cell": {"a": 4.039, "b": 12.118, "c": 6.998}, "sites": [["Mn", "2a", 0, 0, 0], ["Pt", "4l", 0, 0.5, 0.2531], ["Pt", "8n", 0, 0.1673, 0.2517], ["Zn", "2d", 0, 0, 0.5], ["Zn", "4i", 0, 0.334, 0], ["Zn", "4j", 0, 0.3339, 0.5]], "relaxed_in": "r²SCAN", "starting_structure": "a calculated one from the Alexandria database"}, "values": {"mean_charges_e": {"Mn": 1.04, "Pt": -0.72, "Zn": 0.65}, "mean_basin_volumes_Å3": {"Mn": 9.8, "Pt": 18.4, "Zn": 10.2}}, "ground_state": {"method": "r²SCAN", "program": "our DFT code", "energy_above_hull_meV_per_atom": 7, "magnetic_order": "antiferromagnetic"}, "run_times": {"this_property": ["Our DFT code, r²SCAN single point with Bader charges (24 atoms, 240 k-points, spin-polarised): 76 s on 16 vCPUs (AMD EPYC)."]}}